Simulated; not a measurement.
{"formula": "SrMg2FeH8", "space_group": "P-3m1", "property": "elastic stiffness", "method": {"name": "r²SCAN, from the stresses under strains of about 1% with the atoms relaxed, at 0 K", "program": "dft", "known_error": "In our tests of r²SCAN on semiconductors and insulators without moments, the bulk modulus was typically 6% from the measured one (167 crystals), and the shear modulus 4%, mostly too high (57)."}, "notes": ["The constants are the independent ones, in Voigt's notation, with x along a and y in the plane of a and b.", "The first three moduli are a polycrystal's, as Hill's means of Reuss's and Voigt's bounds, and they give the sound speeds and the Debye temperature. The hydrostatic bulk modulus is a single crystal's, in the limit of zero pressure. The minimum conductivity is Cahill's estimate of what vibrations alone would carry in the same solid fully disordered, at high temperature, and isn't the crystal's.", "An elastically stable crystal can still have unstable vibrations.", "The remaining notes are on the crystal's structure and ground state.", "The gap in r²SCAN is typically 20 to 30% too narrow, by our tests."], "structure": {"cell": {"a": 4.468, "c": 6.539}, "sites": [["Sr", "1a", 0, 0, 0], ["Mg", "2d", "1/3", "2/3", 0.3791], ["Fe", "1b", 0, 0, 0.5], ["H", "2d", "1/3", "2/3", 0.0882], ["H", "6i", 0.1611, 0.8389, 0.643]], "relaxed_in": "r²SCAN", "starting_structure": "a calculated one from the Materials Project"}, "values": {"bulk_modulus_GPa": 57.4, "shear_modulus_GPa": 48.3, "young_modulus_GPa": 113, "poisson_ratio": 0.17, "elastically_stable": true, "elastic_constants_GPa": {"C11": 136, "C12": 23.9, "C13": 24.6, "C33": 103, "C44": 43.7, "C14": -2.1}, "density_g_per_cm3": 2.94, "hydrostatic_bulk_modulus_GPa": 57.0, "bulk_modulus_bounds_GPa": [57.0, 57.9], "shear_modulus_bounds_GPa": [47.9, 48.8], "universal_anisotropy_index": 0.11, "bulk_over_shear_modulus": 1.19, "young_moduli_along_x_y_z_GPa": [127, 127, 95.3], "linear_compressibilities_along_x_y_z_per_TPa": [5.14, 5.14, 7.26], "longitudinal_sound_speed_km_per_s": 6.44, "transverse_sound_speed_km_per_s": 4.05, "mean_sound_speed_km_per_s": 4.46, "debye_temperature_K": 629, "minimum_lattice_thermal_conductivity_W_per_m_K": 1.8}, "ground_state": {"method": "r²SCAN", "program": "dft", "energy_above_hull_meV_per_atom": 0, "magnetic_order": "none"}, "run_times": {"this_property": ["r²SCAN relaxation in a fixed cell for the elastic constants, 4 runs (12 atoms, 240 k-points, 4 steps): 8 to 12 s each on 16 vCPUs (AMD EPYC), summing to 41 s.", "r²SCAN relaxation in a fixed cell for the elastic constants (12 atoms, 240 k-points, 2 steps): 9 s on 4 vCPUs (AMD EPYC).", "Together these used 12 vCPU-minutes."]}}